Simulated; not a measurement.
{"formula": "Zn3Ti2O7", "space_group": "Cmc2_1", "property": "lattice thermal conductivity", "of": {"temperature_K": 600}, "method": {"name": "the phonons' Boltzmann equation with three-phonon, four-phonon and isotope scattering, and wave-like tunnelling between branches, on forces from r²SCAN", "program": "The DFT code, phono3py 4.13 and FourPhonon 1.3, with our own scripts for the force constants", "known_error": "In our tests near 300 K, some in PBEsol, crystals that were too anharmonic for this method or had imaginary modes came out at 0.3 to 4 times the measured value."}, "notes": ["The crystal is taken as perfectly ordered, and any mixing of its elements on one kind of site, as in a solid solution, would usually lower the conductivity, and greatly if their masses differ widely.", "An element's sites are numbered in the order in which the structure lists them.", "Wavevectors q are in the reciprocal axes of the conventional cell.", "The remaining notes are on the crystal's structure and ground state.", "The gap in r²SCAN is typically 20 to 30% too narrow, by our tests."], "caution": "Some of these results are doubtful; see the notes after them.", "structure": {"cell": {"a": 18.09, "b": 5.168, "c": 5.225}, "sites": [["Zn", "4a", 0, 0.2442, 0], ["Zn", "8b", 0.1991, 0.2717, 0.0772], ["Ti", "8b", 0.1037, 0.2527, 0.5421], ["O", "4a", 0, 0.1319, 0.5875], ["O", "8b", 0.0779, 0.4283, 0.2042], ["O", "8b", 0.1299, 0.0777, 0.8441], ["O", "8b", 0.2046, 0.3588, 0.4567]], "relaxed_in": "r²SCAN", "starting_structure": "a calculated one from the Alexandria database"}, "values": {"conductivity_W_per_m_K": null}, "ground_state": {"method": "r²SCAN", "program": "dft", "energy_above_hull_meV_per_atom": 68, "magnetic_order": "none"}, "notes_on_the_results": {"notes": ["The conductivity isn't settled, since at 600 K the calculated widths of its phonons are on average 10.9% of their frequencies, and we trust this perturbation theory only up to 8%. The fitted force constants give no imaginary phonon.", "The solution itself came to 2.09 W/(m K), as a mean over directions. That and the figures below may be far off, and count as no values. In our tests, crystals that were too anharmonic mostly came out at 0.4 to 0.9 times their measured conductivities, but CuI at 4 times. The force constants were fitted to the forces in 70 randomly displaced supercells, with Born charges found by perturbation theory with r²SCAN.", "By direction, the solution came to 1.94 W/(m K) along a, 2.16 along b and 2.16 along c.", "The heat capacity is 3.80 MJ/(m³ K). In displacements as large as classical thermal motion's, the cubic forces are 23% of the harmonic ones. The strongest bonds set that figure, which says little of a loosely held atom. Over all the modes, most of which carry little heat, the phonons' widths are on average 10.9% of their frequencies. Four-phonon collisions make 20% of the scattering of those that carry the heat.", "Half of the heat is carried by phonons below 62 cm⁻¹, and nine tenths below 287, in a spectrum that reaches 755. Half is carried by free paths of over 5.1 nm, in modes that hold 0.44% of the heat capacity. Half is carried by phonons that are faster than 3.1 km/s, and half by those that live longer than 1.9 ps. These medians follow whichever modes still carry the heat, so more scattering can raise them.", "By frequency, in steps of 50 cm⁻¹ from zero, the shares of the heat are 42, 23, 7, 7, 6, 5, 3 and 1%, with 5% above 400. By branch, counted from the lowest at each wavevector, the first 6 carry 20, 32, 9, 2, 2 and 1%, and the other 66 together 34%.", "These are the 8 modes with the largest shares of the heat on this mesh of 294 wavevectors, each with its number of equivalent wavevectors, its frequency, speed and lifetime, and their joint share: branch 2 at q = (1/3, 0, 0), ×2, 24 cm⁻¹, 3.8 km/s, 29 ps, 7.0%; branch 3 at q = (1/3, 0, 0), ×2, 45 cm⁻¹, 7.0 km/s, 6.8 ps, 5.5%; branch 1 at q = (1/3, 0, 0), ×2, 22 cm⁻¹, 3.5 km/s, 20 ps, 4.0%; branch 2 at q = (0, 1/7, 0), ×2, 35 cm⁻¹, 3.5 km/s, 11 ps, 4.0%; branch 2 at q = (0, 0, 1/7), ×2, 32 cm⁻¹, 3.2 km/s, 12 ps, 3.6%; branch 2 at q = (1/3, 1/7, 1/7), ×8, 53 cm⁻¹, 3.1 km/s, 4.0 ps, 3.1%; branch 1 at q = (0, 1/7, 1/7), ×4, 46 cm⁻¹, 3.1 km/s, 6.3 ps, 2.8%; branch 2 at q = (0, 1/7, 1/7), ×4, 49 cm⁻¹, 3.2 km/s, 4.8 ps, 2.2%. The modes nearest Γ also stand for the longer waves that the mesh misses, so their shares, and those of the lowest frequencies, depend on the mesh. The four-phonon rates are sampled at random, so the lifetime and share of a mode that is scattered mostly that way can be far off.", "It would be 11% higher without four-phonon scattering, the same with one isotope of each element, and the same by relaxation times, which treat every collision as resisting the flow. Tunnelling between modes gives 60% of it, or 1.2 W/(m K), which is left out of the shares of the heat above. Our own correction for the longest sound waves, which phono3py's mesh samples poorly, gives 5% of the conductivity. In grains of 100 nm, whose walls scatter every phonon, it is 1.97 W/(m K), or 94% as much. That includes 1.2 W/(m K) of tunnelling, which was calculated again with the walls' scattering added to the modes' widths. Of the heat in those grains, tunnelling aside, half is carried below 70 cm⁻¹ and nine tenths below 306, and the lowest three branches carry 55%. With tunnelling, the conductivity within such a grain is 1.73 W/(m K) along a, 2.08 along b and 2.09 along c. Tunnelling isn't calculated again for the mean values without four-phonon scattering and with one isotope of each element, but is held at 1.2 W/(m K).", "By the fitted force constants, the lowest optical mode at Γ is 66 cm⁻¹, with 58% of its kinetic energy on O (30% on O3 and 24% on O2), 24% on Zn (12% on Zn2 and 11% on Zn1) and 18% on Ti; and the lowest mode of the waves that double the cell, at the zone-boundary point q = (1, 0, 0), is 57 cm⁻¹, with 42% of its kinetic energy on Zn (33% on Zn2), 36% on O (17% on O3 and 13% on O2) and 22% on Ti. A mode can be low because its atoms are heavy, so these shares needn't show which atom is held most loosely.", "At 600 K its phonons are strongly damped. Heat then also shifts their frequencies, which is left out, and can change the value by a third or more.", "A separate calculation of its harmonic spectrum, by frozen waves, found no imaginary mode at its own wavevectors."]}, "run_times": {"this_property": ["Drawing of randomly displaced supercells: 3 s on 4 vCPUs (AMD EPYC).", "r²SCAN single point, 74 runs: from 9 s (120 atoms, 2 k-points) to 35 s (120 atoms, 2×2×2 k-mesh) on 16 vCPUs, summing to 19 min.", "r²SCAN DFPT permittivity and Born charges with their ground state (24 atoms, 36 k-points, further k-points of its own for the field's response): 17 s on 16 vCPUs (AMD EPYC).", "phono3py and FourPhonon, phonon Boltzmann transport with three-phonon scattering and randomly sampled four-phonon processes, after a fit of force constants to given forces (24 atoms, 294 three-phonon q-points): 6.7 min on 16 vCPUs (AMD EPYC).", "Together these used 7.0 vCPU-hours."]}}